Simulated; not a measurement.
{"formula": "ZrNiSb", "space_group": "P-6m2", "property": "relaxed structure and formation energy", "method": {"name": "r²SCAN", "program": "dft", "known_error": "On compounds other than oxides and halides in our tests, it missed measured formation enthalpies by 0.06 eV per atom and volumes by 1.6% on average. Its competing phases and elements may have used any of our builds. Put on one zero, their energies agreed within 0.13 meV per atom in nine of ten, but about one magnetic run in fifty ended in another state."}, "notes": ["The values with spin–orbit coupling rest on a further run, with no atom moved. All the others leave it out.", "The hull is built from a list of measured and predicted phases of these elements, in the same method. Most of those were relaxed by a learned potential and then loosely by DFT, which in a few left the potential's cell as it was.", "In our tests the cohesive energies of 22 transition metals missed by 0.4 eV per atom on average, and a compound carries its elements' errors in proportion.", "The states at the Fermi level are averaged over about 0.1 eV.", "The formation energy is relative to ω-Zr (lower in r²SCAN than its usual form), ferromagnetic fcc Ni and rhombohedral Sb."], "caution": "Some of these results are doubtful; see the notes after them.", "structure": {"cell": {"a": 4.154, "c": 3.737}, "sites": [["Zr", "1a", 0, 0, 0], ["Ni", "1d", "1/3", "2/3", 0.5], ["Sb", "1f", "2/3", "1/3", 0.5]], "relaxed_in": "r²SCAN", "before_relaxation": {"source": "a guess, made by putting other elements into a known structure and scaling its cell", "space_group": "P-6m2", "cell": {"a": 4.043, "c": 3.899}, "sites": [["Zr", "1a", 0, 0, 0], ["Ni", "1d", "1/3", "2/3", 0.5], ["Sb", "1f", "2/3", "1/3", 0.5]]}}, "values": {"formation_energy_eV_per_atom": -0.589, "energy_above_hull_meV_per_atom": 138, "cohesive_energy_eV_per_atom": 4.88, "band_gap_eV": 0.0, "states_at_fermi_level_per_eV_per_atom": 0.75, "unenhanced_sommerfeld_coefficient_mJ_per_K2_per_mol_of_atoms": 1.76, "density_g_per_cm3": 8.08, "volume_Å3_per_atom": 18.62, "magnetic_order": "none", "formation_energy_with_spin_orbit_eV_per_atom": -0.587, "band_gap_with_spin_orbit_eV": 0.0, "states_at_fermi_level_with_spin_orbit_per_eV_per_atom": 0.75, "dimensions_of_bonding": 3, "is_polar": false, "nearest_neighbours_Å": {"Ni–Sb": 2.4, "Zr–Sb": 3.04}, "neighbours": {"Zr": "6 Sb at 3.04 Å, 6 Ni at 3.04 Å and 2 Zr at 3.74 Å", "Ni": "3 Sb at 2.40 Å and 6 Zr at 3.04 Å", "Sb": "3 Ni at 2.40 Å and 6 Zr at 3.04 Å"}, "shortest_distances_of_other_pairs_Å": {"Ni–Ni": 3.74, "Sb–Sb": 3.74}, "lowest_mixture_of_other_formulas": [{"formula": "Zr3Ni4Sb4", "space_group": "I-42m", "share_of_atoms": 0.715, "formation_energy_eV_per_atom": -0.731, "structure_is_from": "OQMD"}, {"formula": "Zr5NiSb3", "space_group": "P6_3/mcm", "share_of_atoms": 0.22, "formation_energy_eV_per_atom": -0.797, "structure_is_from": "the Materials Project"}, {"formula": "ZrNi3", "space_group": "P6_3/mmc", "share_of_atoms": 0.065, "formation_energy_eV_per_atom": -0.441, "structure_is_from": "the Materials Project"}], "energy_above_that_mixture_meV_per_atom": 138}, "notes_on_the_results": {"notes": ["DFT reaches this structure both by itself and after a learned potential has taken the relaxation's first steps. No distortion of lower symmetry was looked for, except any that an order of spins or orbitals brings, so the crystal may be unstable against one.", "Another structure of this formula, one built by analogy with a form of TiNiSb, in space group F-43m, lies 101 meV per atom below the crystal. That structure has a formation energy of −0.690 eV per atom and 19.0 Å³ per atom, and is listed with 3 atoms in its primitive cell. On its own mesh of k-points, that structure's gap is zero in r²SCAN.", "Another structure of this formula, one from the Materials Project in space group Pnma, lies 96 meV per atom below the crystal.", "No lower state came from starting with parallel or opposed spins."]}, "run_times": {"relaxation_and_ground_state": ["The learned potential PET-OMat, first guess at the structure, which DFT may not use (3 atoms): 10 s on 4 vCPUs (AMD EPYC).", "r²SCAN single point, 10 runs: from 7 s (3 atoms, 10×10×10 k-mesh, light settings) to 37 s (6 atoms, 500 k-points, spin-polarised, light settings) on 4 vCPUs (Intel Xeon), summing to 2.9 min.", "r²SCAN relaxation, 2 runs (3 atoms): 14 s (7×7×7 k-mesh, 4 steps) and 17 s (810 k-points, 5 steps) on 4 vCPUs (Intel Xeon).", "r²SCAN relaxation (3 atoms, 4,608 k-points, 4 steps): 11 s on 16 vCPUs (Intel Xeon).", "r²SCAN single point with band energies (3 atoms, 1,100 k-points, bands at 308 k-points): 15 s on 4 vCPUs (Intel Xeon).", "r²SCAN single point with density of states (3 atoms, 2,940 k-points): 18 s on 4 vCPUs (Intel Xeon).", "r²SCAN+SOC single point with density of states (3 atoms, 2,940 k-points): 12 s on 16 vCPUs (Intel Xeon).", "Together these used 23 vCPU-minutes."]}}